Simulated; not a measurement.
{"formula": "SrAgSb", "space_group": "P2_1/m", "property": "orbital make-up of the electronic states", "method": {"name": "r²SCAN+rVV10, with Löwdin's projections of the states", "program": "our DFT code", "known_error": "In our tests on 61 crystals, our DFT code and VASP agreed within 0.05 eV on a centre and 1 point on a share nine times in ten, but another choice of orbitals often changes a share by 10 to 60% of itself, and typically moves a centre by 0.1 eV, or by 0.3 for an early metal's d and 0.7 for a metal's p."}, "notes": ["Our DFT code projects the states on free atoms' orbitals, made orthogonal by Löwdin's method, and our own script averages over energy, so counts and shares are approximate.", "A shell's centre is the mean energy of the middle 80% of its filled states, over all its element's atoms, and its marks are the means around their 10% and 90% points. Its count includes its share of the bonds, so a formally empty shell has one too.", "Energies are from the valence-band top, and states are counted down to −12 eV, or −17 for Sb 5s and Sb 5p. A shell may have gaps between its marks, so its centre is a mean and needn't be a level. Weight in a distant band can pull a mark far out, and the centre too.", "The shares of the highest filled and the lowest empty state are means over any states that are degenerate with them. Those within 0.3 eV can differ, since a flatter band nearby can outweigh that state.", "The rest of the states lies in shells that aren't named, such as most elements' outer s, or in no orbital, as between the atoms. Most metals' empty p shells aren't projected on, so their neighbours' counts and shares take in part of that weight.", "The empty d shell of Sr is projected on for the shares, and not for the counts.", "The d shell of Sr is wide enough to take in part of the neighbours' states, so its weight in the filled states can be too high.", "These states are calculated without spin–orbit coupling, which would split Sb 5p, and could mix or swap the make-up of the band edges.", "The remaining notes are on the crystal's structure and ground state.", "The ground state's band edges weren't searched for again with spin–orbit coupling, so its gap with that may be too wide. The ground state's two gaps alone don't show whether spin–orbit coupling has inverted the bands.", "With spin–orbit coupling a gap in r²SCAN+rVV10 is usually too narrow, unless the bands are inverted, so it needn't be nearer the real one than the gap without."], "caution": "The crystal's structure or ground state is in some doubt; see the notes after the results.", "values": {"filled_shells": {"Ag 4d": {"electrons_per_atom": 9.9, "centre_eV": -5.1, "lower_mark_eV": -5.6, "upper_mark_eV": -4.1}, "Sb 5s": {"electrons_per_atom": 1.7, "centre_eV": -9.64, "lower_mark_eV": -10.0, "upper_mark_eV": -6.4}, "Sb 5p": {"electrons_per_atom": 4.6, "centre_eV": -2.54, "lower_mark_eV": -5.2, "upper_mark_eV": -1.1}}, "shares_within_0.3_eV_of_the_valence_band_top_percent": {"Sb 5p": 73, "Sr 4d": 12, "Ag 4d": 11, "the rest": 3}, "shares_within_0.3_eV_of_the_conduction_band_bottom_percent": {"Sr 4d": 56, "Sb 5p": 10, "Sb 5s": 4, "Ag 4d": 3, "the rest": 26}, "shares_of_the_highest_filled_state_percent": {"Sb 5p": 82, "Ag 4d": 12, "Sr 4d": 4, "the rest": 2}, "shares_of_the_lowest_empty_state_percent": {"Sr 4d": 55, "Sb 5s": 6, "Sb 5p": 5, "Ag 4d": 4, "the rest": 31}}, "structure": {"cell": {"a": 7.74, "b": 4.768, "c": 13.106, "beta": 89.83}, "sites": [["Sr", "2e", 0.003, 0.25, 0.1915], ["Sr", "2e", 0.5049, 0.25, 0.1305], ["Sr", "2e", 0.6706, 0.25, 0.4275], ["Ag", "2e", 0.0071, 0.25, 0.5959], ["Ag", "2e", 0.1706, 0.25, 0.9527], ["Ag", "2e", 0.6673, 0.25, 0.7111], ["Sb", "2e", 0.2297, 0.25, 0.4033], ["Sb", "2e", 0.2827, 0.25, 0.7448], ["Sb", "2e", 0.7762, 0.25, 0.9305]], "relaxed_in": "r²SCAN+rVV10", "starting_structure": "a calculated one from the Alexandria database"}, "ground_state": {"method": "r²SCAN+rVV10", "program": "our DFT code", "energy_above_hull_meV_per_atom": 44, "magnetic_order": "none"}, "notes_on_the_results": {"notes": ["The remaining notes are on the crystal's structure and ground state.", "The crystal lies 44 meV per atom above another structure of this formula, one built by analogy with a form of CaAgSb, in space group P6_3/mmc.", "In r²SCAN+rVV10, a gap as narrow as this crystal's is often half the real one, or less."]}, "run_times": {"this_property": ["Our DFT code, r²SCAN+rVV10 single point with density of states, 2 runs (18 atoms, 72 k-points, 420-point k-mesh for the density of states): 2.3 to 3.4 min each on 16 vCPUs (Intel Xeon).", "Of these, the runs added for the analysis of the shells (methods run: r²SCAN+rVV10) used 55 vCPU-minutes.", "Of these, the runs added for the analysis of the band edges (methods run: r²SCAN+rVV10) used 37 vCPU-minutes.", "A calculation may also rest on runs that weren't added for it."]}}